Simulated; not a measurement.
{"formula": "Cs2HgNpBr6", "space_group": "Pmmn", "property": "magnetic ordering temperature, exchange couplings and magnons", "method": {"name": "r²SCAN+U (U = 1 eV on Np) fit to collinear orders' energies, with a classical Monte Carlo", "program": "The DFT code and UppASD 6.0.2", "known_error": "Our tests had too few crystals with such spins to give its error."}, "notes": ["These values belong to the calculated collinear order, which may well not be the real one, and another order would have others.", "The couplings are from the energies of collinear orders, with the relaxed crystal held. 10 runs were made, in cells of up to 40 atoms. The k-meshes have 6 to 12 points.", "The Curie–Weiss temperature is much rougher than an ordering temperature, and can have the wrong sign where couplings compete.", "With the same couplings, quantum spins S would have mean-field and Curie–Weiss temperatures (S + 1)/S times as large as these classical ones.", "With a U the couplings and magnons may still be too strong. Classical spins order too low, which can hide that in the temperature.", "The remaining notes are on the crystal's structure and ground state.", "The ground state's moments on neptunium are the spins alone, without the orbital moments that spin–orbit coupling brings. The real moments on neptunium, and their order, may be quite different, or they may vanish.", "r²SCAN+U can choose the wrong magnetic order, or give one to a crystal that really has none."], "caution": "Some of these results are doubtful; see the notes after them.", "structure": {"origin_choice": 2, "cell": {"a": 7.847, "b": 11.845, "c": 10.497}, "sites": [["Cs", "4e", 0.25, 0.0209, 0.1768], ["Hg", "2a", 0.25, 0.25, 0.6577], ["Np", "2b", 0.25, 0.75, 0.828], ["Br", "4e", 0.25, 0.5156, 0.8305], ["Br", "4f", 0.0054, 0.25, 0.3522], ["Br", "4f", 0.5048, 0.25, 0.9801]], "relaxed_in": "r²SCAN+U (U = 1 eV on Np)", "starting_structure": "a calculated one from the Alexandria database"}, "values": {"neel_temperature_K": null}, "ground_state": {"method": "r²SCAN+U", "program": "dft", "energy_above_hull_meV_per_atom": 96, "magnetic_order": "antiferromagnetic", "kind_of_order_is_decided_in_this_method": false}, "notes_on_the_results": {"notes": ["The fit is too poor for any of the figures below to be given as a value. Such a misfit comes from couplings of more than two spins, from orbitals that are filled differently in different orders, or from longer couplings than could be fitted.", "They are fitted to E = −Σ J e·e over pairs of unit vectors, so a positive J favours parallel spins. There are 3 couplings, out to 9.9 Å, which take in those of longer bonds. Of the couplings, 2 are too small to tell from none, and taken as none. The fit misses the energies by 0.09 meV per spin, where those energies span 0.41 meV per spin. The spins are Np 3.0 μB, by the orders' net moments. Spin–orbit coupling is left out, and the functional describes the f moments of Np badly, so what follows may be far from the truth.", "The chief couplings in meV, each with the first atom's number of such neighbours and how their spins lie: Np–Np −0.08 (4 at 9.89 Å, opposed).", "All of one atom's couplings add up to: Np +0.32 meV. In such a sum each counts as positive where it favours this order. In the model, parallel spins lie 0.32 meV per spin above this order, with the structure held.", "In the model this order is stable against every small turn, so no spiral, canting or other order lies lower.", "In a classical Monte Carlo (UppASD) it orders at 0.53 K, against 1.2 K in mean field. In one direction its order has next to no stiffness, since its layers or chains are hardly coupled or since couplings cancel, and a lone layer or chain of such spins never quite orders. So the Monte Carlo's figure is only an estimate: the temperature at which the order spreads across the finite sample that was simulated, or across one of its layers. Whether and where the real crystal orders would depend on its anisotropy and on quantum fluctuations, which are left out. The Curie–Weiss temperature is −1.2 K for these classical spins.", "Magnons, by UppASD's linear spin-wave theory without anisotropy: their band is 0.21 meV wide, and long waves travel at 0.19 km/s in the fastest direction. The long waves' speed in the slowest direction couldn't be settled. But the long waves depend too much on distant couplings for that to be given as a value.", "The remaining notes are on the crystal's structure and ground state.", "The magnetic order is undecided, since the lowest states are too close to rank with confidence. The spins lie 7.8 Å or more apart and hardly couple, so they would be paramagnetic at all but the lowest temperatures."]}, "run_times": {"this_property": ["r²SCAN+U single point, 8 runs (40 atoms, spin-polarised): from 71 s (6 k-points) to 3.9 min (8 k-points) on 16 vCPUs (Intel Xeon), summing to 15 min.", "r²SCAN+U single point, 2 runs (20 atoms, 12 k-points, spin-polarised): 73 s to 2.3 min each on 4 vCPUs (Intel Xeon).", "UppASD, classical Heisenberg Monte Carlo temperature scan with the model's ground state and spin waves (4 spins and 8 couplings per cell, supercells of some thousands of spins): 37 s on 16 vCPUs (AMD EPYC).", "Together these used 4.4 vCPU-hours."]}}